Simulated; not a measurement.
{"formula": "CsInNbCl6", "space_group": "C2/c", "property": "refractive index and optical absorption", "method": {"name": "r²SCAN+rVV10 by independent particles, moved to HSE06's gap, without excitons, local fields, phonons or spin–orbit coupling", "program": "dft", "known_error": "We have no test on magnets, and in our tests on 54 other crystals with direct gaps over 1.2 eV, it missed the refractive index measured below the gap by 3% on average."}, "notes": ["Spin–orbit coupling, which is left out, may change the gap and this spectrum.", "The onsets share the error of HSE06's gap. In our one test on a magnet of a 4d or 5d metal HSE06's gap was about 2 eV wider than the measured one, and in 44 magnetic insulators of 3d metals it missed by 0.7 eV on average.", "Coordinates of k are in the reciprocal axes of the conventional cell.", "The remaining notes are on the crystal's structure and ground state.", "Without a U, the gap in r²SCAN+rVV10 of a compound with moments on an open d shell can be several times too narrow.", "r²SCAN+rVV10 can choose the wrong magnetic order, or give one to a crystal that really has none."], "caution": "Some of these results are doubtful; see the notes after them.", "values": {"refractive_index_at_long_wavelengths": 1.95, "electronic_permittivity": 3.8, "refractive_index_at_589_nm": 1.93, "refractive_index_at_589_nm_by_polarisation": {"along b": 1.86, "nearly perpendicular to the ab plane": 1.87, "at 10° from a": 2.06}, "birefringence_at_long_wavelengths": 0.199, "birefringence_at_589_nm": 0.204, "abbe_number": null, "onset_of_direct_absorption_at_1_per_μm_eV": 1.58, "onset_above_band_gap_eV": 0.1, "onset_of_direct_absorption_at_10_per_μm_eV": 2.88, "direct_absorption_at_589_nm_per_μm": 0, "efficiency_of_an_ideal_solar_cell_0.5_μm_thick_by_direct_absorption_percent": 13.9}, "structure": {"cell": {"a": 8.4, "b": 10.642, "c": 12.867, "beta": 95.97}, "sites": [["Cs", "4a", 0, 0, 0], ["In", "4e", 0, 0.2708, 0.25], ["Nb", "4e", 0, 0.6561, 0.25], ["Cl", "8f", 0.1486, 0.4882, 0.3464], ["Cl", "8f", 0.1717, 0.3358, 0.6133], ["Cl", "8f", 0.1814, 0.1924, 0.8435]], "relaxed_in": "r²SCAN+rVV10", "starting_structure": "a calculated one from the Alexandria database"}, "ground_state": {"method": "r²SCAN+rVV10", "program": "dft", "energy_above_hull_meV_per_atom": 119, "magnetic_order": "ferromagnetic", "kind_of_order_is_decided_in_this_method": false}, "notes_on_the_results": {"notes": ["Every transition is moved up by 1.07 eV, which makes the least direct gap 1.58 eV, as in HSE06. The band gap in HSE06 is 1.48 eV, and without phonons nothing is absorbed between the two.", "The transition across r²SCAN+rVV10's least direct gap, at a point near k = (0.52, 0, −0.45), is forbidden or nearly so: its Kane energy 2|p|²/m is under 0.01 eV. The first transition at that point whose mean Kane energy is 1 eV or more lies 1.32 eV higher.", "The polarisations' onsets lie close together: their spread, from where one reaches 1 per μm to where all do, is 0.01 eV.", "Up to 9 eV, the mean ε₂, smoothed by 0.1 eV, has 7 peaks, of which the lowest in energy and the most prominent are 1.2 at 1.7 eV, 1.7 at 3.3 eV, 3.0 at 5.3 eV and 3.6 at 7.3 eV.", "The mean index rises by 0.3059 from 656 to 486 nm, for an Abbe number of 3.1, which doesn't count, since the crystal absorbs at or near those wavelengths.", "Sunlight (AM1.5G) offers 29.8 mA/cm² above the band gap of 1.48 eV, of which a film 500 nm thick on a mirror, with no reflection at its front, absorbs 13.1 by direct transitions. With only the radiative loss of a perfect absorber with that gap, a film's efficiency would be 13.9%. That is as uncertain as the absorption near the edge.", "The shift exceeds the gap that it corrects, so the strength of the absorption near the edge is uncertain. Where that absorption is strong, the index is uncertain too, even at long wavelengths. In a magnet one shift for all transitions is crude, and those within an ion's own shell, which colour many such crystals, are missing.", "The remaining notes are on the crystal's structure and ground state.", "The crystal's relaxation moved far from the starting structure.", "The crystal's relaxation began in space group P-31c with 18 atoms in the primitive cell, and didn't keep that symmetry.", "The magnetic order is undecided, since the lowest states are too close to rank with confidence."]}, "run_times": {"this_property": ["HSE06 single point with band energies (18 atoms, 16 k-points, bands at 7 k-points, spin-polarised): 76 s on 16 vCPUs (Intel Xeon).", "r²SCAN+rVV10 single point with independent-particle optics (18 atoms, 72 k-points, 36-point k-mesh for the optics, 187 bands, k·p interpolation between the k-points, spin-polarised): 82 s on 16 vCPUs (Intel Xeon).", "r²SCAN+rVV10 single point with independent-particle optics (18 atoms, 72 k-points, 1 k-point for the optics, 40 empty bands, spin-polarised): 71 s on 16 vCPUs (Intel Xeon).", "Together these used 61 vCPU-minutes."]}}